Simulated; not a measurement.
{"formula": "SrPd3Ge2", "space_group": "Imma", "property": "plasma frequency and Fermi velocity", "method": {"name": "r²SCAN", "program": "The DFT code and BoltzTraP2 26.3.1", "known_error": "In our tests on 28 metals, its plasma frequencies missed the measured ones by 13% in the median and were mostly too high, most of all in the magnets Fe and FeSn, at 1.7 and 2.6 times the measured."}, "notes": ["BoltzTraP2 interpolated the bands from 3084 irreducible k-points. The sums over the Fermi surface are at 300 K, without spin–orbit coupling. The plasma frequency is Drude's, unscreened. All electrons are taken to have one mean free path λ, which isn't calculated. Correlations that make electrons heavier are left out."], "structure": {"cell": {"a": 7.412, "b": 10.33, "c": 5.853}, "sites": [["Sr", "4e", 0, 0.25, 0.7136], ["Pd", "4c", 0.25, 0.25, 0.25], ["Pd", "8f", 0.2952, 0, 0], ["Ge", "8h", 0, 0.0815, 0.189]], "relaxed_in": "r²SCAN", "starting_structure": "a guess, made by putting other elements into another crystal's structure, and relaxing or resizing it with learned potentials"}, "values": {"plasma_frequency_eV": 3.36, "rms_fermi_velocity_1e5_m_per_s": 4.39, "resistivity_times_mean_free_path_1e-16_ohm_m2": 20.9, "lowest_plasma_frequency_eV": 2.81, "highest_plasma_frequency_eV": 3.78, "resistivity_times_mean_free_path_along_best_axis_1e-16_ohm_m2": 17.2, "resistivity_times_mean_free_path_along_worst_axis_1e-16_ohm_m2": 25.5}, "ground_state": {"method": "r²SCAN", "program": "dft", "energy_above_hull_meV_per_atom": 11, "magnetic_order": "none"}, "notes_on_the_results": {"notes": ["The plasma frequency is 3.78 eV along c, 3.40 along a and 2.81 along b, with a root mean square of 3.36. On their own k-mesh, these sums have 0.42 states per eV and atom at the Fermi level.", "The resistivity times λ is 17.2 × 10⁻¹⁶ Ω m² along c, 21.6 along a and 25.5 along b, with a harmonic mean of 20.9.", "The remaining notes are on the crystal's structure and ground state.", "Another structure of this formula, one from Alexandria in space group C2/m, lies 6 meV per atom below the crystal."]}, "run_times": {"this_property": ["r²SCAN single point with band energies, 11 runs (12 atoms, 240 k-points): from 15 s (bands at 72 k-points) to 51 s (bands at 1,028 k-points) on 16 vCPUs, summing to 6.5 min.", "BoltzTraP2, band interpolation and Boltzmann transport, 5 runs (12 atoms, 5 bands): from 4 s (72 irreducible k-points) to 74 s (3,084 irreducible k-points) on 4 vCPUs (AMD EPYC), summing to 1.7 min.", "Together these used 1.9 vCPU-hours."]}}